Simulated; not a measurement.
{"formula": "Mg2Zr2NiPtZn2", "space_group": "P-4m2", "property": "Bader charges", "method": {"name": "r²SCAN, with Bader's analysis of the density", "program": "our DFT code", "known_error": "In our tests on over 100 crystals, our DFT code's and VASP's mean charges of an element differed by 0.01 e in the median, and by about 0.3 e at most, in perchlorates, where our DFT code's match a calculation with all the electrons."}, "notes": ["Sites are numbered by element in the order of the structure's list, and are given only where an element's atoms differ by 0.05 e or more.", "A Bader charge is not an oxidation state: in a salt it's usually smaller, and in an alloy it also counts how the atoms share the space.", "Our own script averages the atoms' charges, and gives any maximum of the density on a bond between two like atoms of a non-metal or metalloid to those atoms.", "Electrons between the atoms, as in an electride, count as an atom's unless the density has a maximum there.", "The values leave out spin–orbit coupling."], "structure": {"cell": {"a": 4.542, "c": 6.446}, "sites": [["Mg", "2g", 0, 0.5, 0.247], ["Zr", "2g", 0, 0.5, 0.7581], ["Ni", "1a", 0, 0, 0], ["Pt", "1c", 0.5, 0.5, 0.5], ["Zn", "1b", 0.5, 0.5, 0], ["Zn", "1d", 0, 0, 0.5]], "relaxed_in": "r²SCAN", "starting_structure": "a calculated one from the Open Quantum Materials Database"}, "values": {"mean_charges_e": {"Mg": 1.58, "Zr": 1.41, "Ni": -1.74, "Pt": -2.38, "Zn": -0.93}, "charges_of_unlike_sites_e": {"Zn1": -1.05, "Zn2": -0.8}, "mean_basin_volumes_Å3": {"Mg": 5.6, "Zr": 14.9, "Ni": 22.9, "Pt": 29.2, "Zn": 19.9}}, "ground_state": {"method": "r²SCAN", "program": "our DFT code", "energy_above_hull_meV_per_atom": 52, "magnetic_order": "none"}, "run_times": {"this_property": ["Our DFT code, r²SCAN single point with Bader charges (8 atoms, 640 k-points): 33 s on 4 vCPUs (AMD EPYC)."]}}